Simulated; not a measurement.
{"formula": "BAs", "space_group": "F-43m", "property": "point defect", "of": {"defect": "B vacancy"}, "method": {"name": "r²SCAN supercell at one k-point, searched from several starting structures in PBEsol, corrected for its size, and set against HSE06's band edges, with the energies of the states that are stable or nearly so from a larger supercell of 128 atoms", "program": "VASP 6.6.1, with our DFT code for the band edges and the permittivity, and pydefect 0.10.1 for the correction", "known_error": "This sort of defect wasn't checked systematically, but donors' levels deeper than 0.1 eV were 0.4 eV from measured ones on average, and anion vacancies' 0.6 eV; formation energies were 0.5 eV off for Schottky and Frenkel pairs, nearly all in halides, and a like calculation of neutral oxygen vacancies was 0.8 eV off; those tests had no larger supercell."}, "notes": ["At a charge of −1 or above, the vacancy's holes can bond the anions around it in many ways. So further starting structures brought those anions together, or moved one towards the empty site. The most promising new structures, if any, were also relaxed in r²SCAN, and count where it finds them clearly lower. A still lower one isn't ruled out.", "The remaining notes are on the crystal's structure and ground state.", "The gap in r²SCAN is typically 20 to 30% too narrow, by our tests."], "caution": "Some of these results are doubtful; see the notes after them.", "structure": {"cell": {"a": 4.784}, "sites": [["B", "4a", 0, 0, 0], ["As", "4c", 0.25, 0.25, 0.25]], "relaxed_in": "r²SCAN", "starting_structure": "a measured one from the Crystallography Open Database"}, "values": {"host_band_gap_eV": 1.83, "stable_charges": [0, -1, -2], "further_charges_may_be_stable": true, "transition_levels": [{"charges": "0/-1", "above_valence_band_eV": 0.77, "below_conduction_band_eV": 1.06}, {"charges": "-1/-2", "above_valence_band_eV": 1.24, "below_conduction_band_eV": 0.6}], "formation_energy_with_fermi_level_at_valence_band_top_eV": {"0": 2.56, "-1": 3.33, "-2": 4.57, "-3": 6.44}, "formation_energy_with_fermi_level_in_mid_gap_eV": 2.42, "growth_for_these_energies": {"favours_the_defect": "most", "chemical_potentials_from_elements_at_0_K_eV": {"B": -0.24}, "in_equilibrium_with": ["the phases into which the crystal would decompose, in its place", "elemental As", "solid B₆As from the Materials Project"]}, "unpaired_electrons": {"0": 1, "-1": 0, "-2": 1}, "capture_of_a_carrier": {"charge_before": 0, "captures": "electron", "zero_phonon_line_eV": 1.06, "relaxation_energy_eV": 0.15, "mean_phonon_energy_meV": 51, "huang_rhys_factor": 3.0, "classical_barrier_to_nonradiative_capture_eV": 1.36, "emission_peak_if_radiative_eV": 0.91, "emission_width_at_300_K_eV": 0.24}}, "ground_state": {"method": "r²SCAN", "program": "our DFT code", "energy_above_hull_meV_per_atom": 19, "magnetic_order": "none"}, "notes_on_the_results": {"notes": ["Charges from +1 to −3 were calculated, in a supercell of 54 atoms whose images lie 10.1 Å apart. There, at one mean-value k-point, away from Γ, VASP relaxed 21 defect structures with PBEsol, and then, with r²SCAN, the best at each charge that the defect held. A relaxation stops, often at its first step in the second functional, once it is predicted to gain under 4 meV more in the first or 8 meV in the second, and that gain is counted. One that runs out of steps may have up to 50 meV left. The size correction (after Kumagai and Oba) uses a static permittivity of 9.4.", "Aligned by the mean electrostatic potential, HSE06's valence-band top lies 0.30 eV below r²SCAN's, and its conduction-band bottom 0.16 eV above r²SCAN's, whose gap is 1.38 eV with the supercell's settings. Unless it is said below, a deep level stays put while those edges move, so its depth changes by that edge's shift.", "With r²SCAN, VASP also relaxed the states that are stable or nearly so in a larger supercell, of 128 atoms whose images lie 13.5 Å apart, and corrected them likewise. That changed their energies by +0.16 eV at +1, +0.23 eV at 0, +0.23 eV at −1, +0.11 eV at −2 and −0.07 eV at −3. The results include those changes, while the structures, the relaxation that follows a capture and any other state's energy are the first cell's. Counting from the valence-band top, the first cell alone gave (0/−1) at 0.77 eV; (−1/−2) at 1.36 eV. A still larger cell might move (−1/−2) and the formation energy by up to as much again, either way.", "It isn't clear whether one of its orbitals shifts with a band edge from r²SCAN to HSE06, which leaves its donor level (between 1.53 and 1.83 eV below the conduction-band bottom) unsettled.", "At a charge of −2, with one unpaired electron and 51% of the atoms' spin on two As, its 4 nearest As (at first 2.07 Å away) move about 0.1 Å inwards. At a charge of −1, its 4 nearest As (at first 2.07 Å away) move about 0.05 Å inwards. At a charge of 0, with one unpaired electron and 58% of the atoms' spin on four As, its 4 nearest As (at first 2.07 Å away) move by under 0.05 Å on average.", "These energies put the crystal 19 meV per atom above its competing phases of other formulas, which is within the functional's error, so it is taken as level with them, which narrows the chemical potentials' range or fixes them.", "At a charge of 0 the defect can capture an electron from the conduction-band bottom, which frees 1.06 eV. The atoms then move, by 1.1 amu^½ Å in mass-weighted distance, and give 0.15 eV to phonons, so the emission peaks at 0.91 eV. By the forces that set off that motion, the phonons' mean energy is 51 meV, and so the Huang–Rhys factor is 3.0. That makes the band 0.21 eV wide at half its height in the cold, and 0.24 eV at 300 K. The two states' parabolas cross 1.4 eV up, which is the classical barrier to capture without light. Any error in HSE06's gap passes into these energies. Stiff modes rule the phonons' mean energy, so the Huang–Rhys factor is a lower bound. In our tests in GaN, this method's emission peaks were 0.15 to 0.9 eV too low.", "These numbers aren't settled, and are only for information. With the Fermi level at the valence-band top, the formation energy came out at 2.86 eV at a charge of +1.", "The size correction reaches 2.3 eV in the first supercell, so the energy at a charge of −3 is less sure."]}, "run_times": {"this_property": ["Our DFT code, r²SCAN single point (2 atoms, 7×7×7 k-mesh): 3 s on 4 vCPUs (AMD EPYC).", "Our DFT code, HSE06 single point with band energies (2 atoms, 8×8×8 k-mesh, bands at 2 k-points): 8 s on 16 vCPUs (AMD EPYC).", "Our DFT code, r²SCAN single point with band energies (2 atoms, 9×9×9 k-mesh, bands at 4 k-points): 4 s on 4 vCPUs (AMD EPYC).", "Our DFT code, r²SCAN DFPT Γ-point phonons, permittivity and Born charges with their ground state (2 atoms, 7×7×7 k-mesh, further k-points of its own for the field's response): 9 s on 4 vCPUs (AMD EPYC).", "pydefect, finite-size charge corrections, 28 runs: 2 to 3 s each on 4 vCPUs, summing to 58 s.", "Its runs, timed or not, include those on the perfect crystal, and any on an element, but not those behind its hull of competing phases."]}}